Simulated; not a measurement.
{"formula": "HgRuBr6", "space_group": "C2/m", "property": "refractive index and optical absorption", "method": {"name": "r²SCAN+rVV10 by independent particles, moved to HSE06's gap, without excitons, local fields, phonons or spin–orbit coupling", "program": "dft", "known_error": "We have no test on magnets, and in our tests on 54 other crystals with direct gaps over 1.2 eV, it missed the refractive index measured below the gap by 3% on average."}, "notes": ["Spin–orbit coupling, which is left out, may change the gap and this spectrum.", "The onsets share the error of HSE06's gap. In our one test on a magnet of a 4d or 5d metal HSE06's gap was about 2 eV wider than the measured one, and in 44 magnetic insulators of 3d metals it missed by 0.7 eV on average.", "The remaining notes are on the crystal's structure and ground state.", "Without a U, the gap in r²SCAN+rVV10 of a compound with moments on an open d shell can be several times too narrow.", "The magnetic orders were compared without spin–orbit coupling, which is strong on Ru, and can change which is lowest.", "r²SCAN+rVV10 can choose the wrong magnetic order, or give one to a crystal that really has none."], "caution": "Some of these results are doubtful; see the notes after them.", "structure": {"cell": {"a": 6.803, "b": 10.929, "c": 6.664, "beta": 110.66}, "sites": [["Hg", "2a", 0, 0, 0], ["Ru", "2d", 0, 0.5, 0.5], ["Br", "4i", 0.2763, 0, 0.7143], ["Br", "8j", 0.2252, 0.3378, 0.7374]], "relaxed_in": "r²SCAN+rVV10", "starting_structure": "a calculated one from the Alexandria database"}, "values": {"refractive_index_at_long_wavelengths": 2.6, "electronic_permittivity": 6.75, "refractive_index_at_589_nm": 2.49, "refractive_index_at_589_nm_by_polarisation": {"at 44° from c": 2.36, "at 31° from b": 2.52, "at 53° from a": 2.7}, "birefringence_at_long_wavelengths": 0.331, "birefringence_at_589_nm": 0.332, "abbe_number": null, "onset_of_direct_absorption_at_1_per_μm_eV": 1.62, "onset_above_band_gap_eV": 0.16, "onset_of_direct_absorption_at_10_per_μm_eV": 1.87, "direct_absorption_at_589_nm_per_μm": 30, "efficiency_of_an_ideal_solar_cell_0.5_μm_thick_by_direct_absorption_percent": 26.8}, "ground_state": {"method": "r²SCAN+rVV10", "program": "dft", "energy_above_hull_meV_per_atom": 16, "magnetic_order": "antiferromagnetic"}, "notes_on_the_results": {"notes": ["Every transition is moved up by 0.81 eV, which makes the least direct gap 1.57 eV, as in HSE06. The band gap in HSE06 is 1.46 eV, and without phonons nothing is absorbed between the two.", "The transition across r²SCAN+rVV10's least direct gap is forbidden or nearly so: its Kane energy 2|p|²/m is under 0.01 eV. The first transition at that point whose mean Kane energy is 1 eV or more lies 2.18 eV higher.", "Some polarisation reaches 1 per μm at 1.60 eV, and at 1.69 eV all of them do, a spread of 0.08 eV. The first polarisation lies at 48° from a and the last at 38° from a, 86° apart.", "Up to 9 eV, the mean ε₂, smoothed by 0.1 eV, has peaks of 7.2 at 2.1 eV, 6.8 at 4.0 eV, 6.2 at 5.4 eV and 2.3 at 7.8 eV.", "Light of 589 nm lies above the direct gap, so the index there is the real part of a complex one, which we haven't tested and which can change fast with the wavelength. The mean index doesn't rise from 656 nm to 486, where it is 3.45 and 2.41, so it has no Abbe number.", "Sunlight (AM1.5G) offers 30.5 mA/cm² above the band gap of 1.46 eV, of which a film 500 nm thick on a mirror, with no reflection at its front, absorbs 25.2 by direct transitions. With only the radiative loss of a perfect absorber with that gap, a film's efficiency would be 26.8%. That is as uncertain as the absorption near the edge.", "The shift exceeds the gap that it corrects, so the strength of the absorption near the edge is uncertain. Where that absorption is strong, the index is uncertain too, even at long wavelengths. In a magnet one shift for all transitions is crude, and those within an ion's own shell, which colour many such crystals, are missing. Local fields would lower the index and the absorption most for light polarised perpendicular to its layers. In our tests on four layered semiconductors, that index less the one within the layers was 0.2 to 0.6 too high, so a large birefringence may be half the real one, and a small one many times too small or of the wrong sign. If p, d or f levels of Hg form a band edge, spin–orbit coupling mixes them, which can brighten a weak or forbidden transition, though not one that parity forbids, and can shrink the spread between polarisations."]}, "run_times": {"this_property": ["HSE06 single point with band energies (16 atoms, 18 k-points, bands at 8 k-points, spin-polarised): 25 s on 16 vCPUs (AMD EPYC).", "r²SCAN+rVV10 single point with independent-particle optics (16 atoms, 90 k-points, 170 bands, k·p interpolation between the k-points, spin-polarised): 2.8 min on 16 vCPUs (Intel Xeon).", "r²SCAN+rVV10 single point with independent-particle optics (16 atoms, 90 k-points, 1 k-point for the optics, 36 empty bands, spin-polarised): 54 s on 16 vCPUs (AMD EPYC).", "Together these used 66 vCPU-minutes."]}}